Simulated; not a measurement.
{"formula": "Rb2MgBrCl3", "space_group": "Immm", "property": "spin–orbit splittings at the band edges", "method": {"name": "r²SCAN with spin–orbit coupling", "program": "dft", "known_error": "In our tests on 11 semiconductors with no atom heavier than tellurium, r²SCAN's split-off energies were typically 5% under the measured ones (in Carrier and Wei, arXiv:cond-mat/0403409), while its gaps are usually too narrow, and its spin splittings have had only one test against measurement (Sakano et al., arXiv:1205.3005)."}, "notes": ["The bands, and so the gap, were made self-consistent with spin–orbit coupling, with no atom moved.", "The crystal has an inversion, which with time reversal keeps every level twofold, so no band's spins are split.", "Coordinates of k are in the reciprocal axes of the conventional cell.", "The remaining notes are on the crystal's structure and ground state.", "The gap of a halide in r²SCAN+rVV10 is typically 25 to 35% too narrow, by our tests."], "values": {"r²SCAN_gap_without_the_coupling_eV": 5.27, "r²SCAN_gap_with_the_coupling_eV": 5.22, "valence_top_at": "zone-boundary point k = (0.5, 0.5, 0)", "conduction_bottom_at": "Γ", "valence_spin_splitting_meV": 0, "valence_spin_splitting_coefficient_α_eV_Å": 0, "conduction_spin_splitting_meV": 0, "conduction_spin_splitting_coefficient_α_eV_Å": 0}, "structure": {"cell": {"a": 4.965, "b": 5.226, "c": 16.144}, "sites": [["Rb", "4i", 0, 0, 0.3546], ["Mg", "2a", 0, 0, 0], ["Br", "2d", 0.5, 0, 0.5], ["Cl", "2b", 0, 0.5, 0.5], ["Cl", "4i", 0, 0, 0.1553]], "relaxed_in": "r²SCAN+rVV10", "starting_structure": "a calculated one from the Alexandria database"}, "ground_state": {"method": "r²SCAN+rVV10", "program": "dft", "energy_above_hull_meV_per_atom": 40, "magnetic_order": "none"}, "notes_on_the_results": {"notes": ["Without the coupling, neither edge is a threefold level that lies clear of the other bands, so no split-off energy is given."]}, "run_times": {"this_property": ["r²SCAN single point, 2 runs (7 atoms): 9 s (64 k-points) and 13 s (200 k-points) on 4 vCPUs (Intel Xeon).", "r²SCAN single point with band energies, 2 runs (7 atoms, 64 k-points): 9 s (bands at 19 k-points) and 16 s (bands at 79 k-points) on 4 vCPUs (Intel Xeon).", "r²SCAN+SOC single point with band energies (7 atoms, 64 k-points, with a search for the band edges over many further k-points): 9 s on 16 vCPUs (Intel Xeon).", "Together these used 5.5 vCPU-minutes."]}}